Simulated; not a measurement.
{"material": "amorphous Si₀.₈In₀.₂O₁.₉ on In₂AsP", "family": "amorphous insulators on silicon, germanium and other cubic channels", "design": {"channel": "In2AsP", "host": "Si", "guest": "In", "share": 0.2, "nitrogen": 0}, "what": "one cell of amorphous Si₀.₈In₀.₂O₁.₉", "formula": "In8O76Si32", "method": "Quenched from the melt with the learned potential PET-MAD, which also gave the vibrations, and relaxed with its cell in r²SCAN (our DFT code). The gap with vibrations is from one snapshot, so its difference from the gap at rest is noisy. A gap is at Γ. It passes over one filled level for every 20 anions, and up to as many empty ones that are spread over fewer than ten atoms. The optical permittivity is from r²SCAN in VASP.", "check_against_measurements": {"summary": "This method failed its check, against internal photoemission from one group on 12 channels and photoemission from seven groups on silicon. Between channels, a change in the insulator's conduction edge over the channel's valence edge was 0.68 eV off (root mean square), where 0.5 was allowed and predicting no change gives 0.70. A change of insulator was 0.69 eV off for electrons, against 0.64, and 0.87 for holes, against 0.92. Without silica, both were about twice as far off as predicting no change. Against internal photoemission, the conduction edges of insulators other than silica lay 0.5 eV too low on silicon, on average, and 0.5 eV too high on germanium. Barriers for holes were 0.7 eV too high on average, and Al₂O₃'s and HfO₂'s on silicon 0.9 to 2.3 eV too high. Nine of the alloy channels weren't compared, SiGe among them. The channel's gap, which the barrier for electrons subtracts, is unchecked, as are the density, the permittivity and the bonds.", "properties": {}}, "caveats": ["By our own rule, a cell is partly crystallised if its cations' strongest Bragg peak is over half a perfect crystal's. Glassy ones have 0.15 to 0.4 of it, and some lie between.", "The hybrid's gaps of these glasses can miss those of real films by about 2 eV either way. Silica's is 9.9 eV against a measured 8.9 (Afanas'ev and Stesmans, 2000)."], "quench_ps": 13.8, "partly_crystallised": false, "density_g_cm3": 2.875, "optical_permittivity_zz": 2.342, "gap_ev": {"r2scan": 3.735, "hse06": 4.902, "dielectric_dependent_pbe0": 7.476, "dielectric_dependent_pbe0_with_vibrations": 7.231}, "cations": {"In": {"anions_around": 5.0, "median_bond_angstrom": 2.157}, "Si": {"anions_around": 4.0, "median_bond_angstrom": 1.623}}, "largest_force_left_ev_angstrom": 0.019, "structure_from_learned_potential": {"lattice_angstrom": [[12.102, 0.0, 0.0], [0.0, 12.102, 0.0], [0.0, 0.0, 12.102]], "sites_fractional": [["O", 0.6543, 0.1091, 0.9745], ["O", 0.04, 0.4532, 0.5786], ["O", 0.4153, 0.0314, 0.6224], ["O", 0.1971, 0.442, 0.9076], ["Si", 0.0575, 0.3726, 0.2006], ["O", 0.3662, 0.2867, 0.6806], ["O", 0.2797, 0.035, 0.9135], ["Si", 0.0711, 0.4151, 0.943], ["Si", 0.9982, 0.2, 0.9328], ["Si", 0.2522, 0.6668, 0.3915], ["O", 0.9537, 0.078, 0.1878], ["In", 0.595, 0.0436, 0.6636], ["Si", 0.3525, 0.0511, 0.3242], ["O", 0.4952, 0.818, 0.2123], ["Si", 0.862, 0.0897, 0.6156], ["O", 0.9717, 0.8644, 0.4462], ["Si", 0.7111, 0.5312, 0.5859], ["Si", 0.6503, 0.7375, 0.4369], ["Si", 0.2219, 0.1542, 0.8821], ["Si", 0.031, 0.7462, 0.4337], ["O", 0.8395, 0.516, 0.5508], ["O", 0.9904, 0.054, 0.6451], ["O", 0.0171, 0.3178, 0.8687], ["O", 0.6728, 0.8798, 0.6568], ["Si", 0.3233, 0.934, 0.6481], ["Si", 0.9587, 0.5566, 0.5985], ["O", 0.1583, 0.3131, 0.2685], ["O", 0.5476, 0.8213, 0.4609], ["O", 0.4265, 0.4045, 0.2537], ["O", 0.5575, 0.195, 0.128], ["O", 0.4011, 0.5352, 0.8978], ["In", 0.3967, 0.1934, 0.5444], ["O", 0.8248, 0.0115, 0.5117], ["O", 0.0797, 0.3754, 0.07], ["O", 0.6574, 0.7208, 0.0948], ["O", 0.9196, 0.8524, 0.1209], ["Si", 0.6921, 0.616, 0.8329], ["Si", 0.4886, 0.9389, 0.1555], ["O", 0.8582, 0.2192, 0.585], ["O", 0.7617, 0.8814, 0.8725], ["O", 0.3608, 0.8275, 0.5772], ["O", 0.0173, 0.724, 0.8987], ["O", 0.829, 0.9465, 0.301], ["O", 0.6046, 0.0019, 0.1815], ["O", 0.6599, 0.2968, 0.386], ["Si", 0.1229, 0.7255, 0.9838], ["O", 0.76, 0.1821, 0.1797], ["O", 0.4354, 0.1467, 0.3713], ["O", 0.4986, 0.152, 0.7945], ["O", 0.505, 0.3577, 0.8432], ["O", 0.184, 0.8449, 0.9727], ["O", 0.4663, 0.9247, 0.0264], ["Si", 0.4337, 0.4882, 0.1468], ["Si", 0.8774, 0.966, 0.1776], ["O", 0.5086, 0.4277, 0.0536], ["O", 0.7145, 0.5632, 0.7147], ["Si", 0.4148, 0.8309, 0.4544], ["O", 0.5623, 0.9464, 0.8128], ["O", 0.3667, 0.9446, 0.4032], ["O", 0.1242, 0.1695, 0.972], ["O", 0.0797, 0.6817, 0.1024], ["In", 0.7799, 0.8117, 0.0312], ["Si", 0.8457, 0.9087, 0.4284], ["O", 0.9876, 0.5181, 0.9327], ["In", 0.7895, 0.0534, 0.8871], ["O", 0.581, 0.1936, 0.5712], ["O", 0.3847, 0.0112, 0.2025], ["O", 0.2216, 0.6459, 0.944], ["O", 0.2595, 0.552, 0.4576], ["O", 0.9114, 0.2227, 0.0319], ["O", 0.474, 0.3471, 0.4789], ["O", 0.1068, 0.9462, 0.8031], ["O", 0.0445, 0.5011, 0.2353], ["O", 0.1644, 0.7537, 0.4447], ["Si", 0.892, 0.1959, 0.1616], ["Si", 0.0838, 0.6298, 0.2255], ["Si", 0.1729, 0.2194, 0.3679], ["Si", 0.6636, 0.1068, 0.1136], ["O", 0.1645, 0.1468, 0.7591], ["O", 0.4893, 0.6042, 0.1801], ["In", 0.5387, 0.2593, 0.2769], ["Si", 0.1084, 0.0356, 0.7024], ["O", 0.2613, 0.2772, 0.453], ["In", 0.3422, 0.422, 0.4065], ["O", 0.3239, 0.2397, 0.8892], ["Si", 0.9436, 0.6194, 0.8581], ["O", 0.0582, 0.2002, 0.4299], ["O", 0.9465, 0.3001, 0.2278], ["O", 0.7814, 0.9988, 0.0838], ["In", 0.4896, 0.0507, 0.9264], ["Si", 0.4229, 0.2632, 0.7958], ["O", 0.7676, 0.0765, 0.7132], ["Si", 0.2836, 0.5306, 0.9606], ["O", 0.6242, 0.7293, 0.8215], ["O", 0.203, 0.9899, 0.6161], ["O", 0.6242, 0.5299, 0.9064], ["O", 0.6386, 0.6902, 0.3122], ["O", 0.9533, 0.5919, 0.7288], ["O", 0.6555, 0.4111, 0.5765], ["O", 0.3718, 0.7244, 0.3868], ["Si", 0.5115, 0.462, 0.9238], ["O", 0.8134, 0.6457, 0.8915], ["O", 0.9443, 0.1051, 0.8605], ["O", 0.7642, 0.8051, 0.4498], ["Si", 0.6556, 0.8546, 0.785], ["Si", 0.2212, 0.9195, 0.8689], ["In", 0.9832, 0.3076, 0.5306], ["O", 0.9912, 0.6659, 0.5316], ["O", 0.2282, 0.1039, 0.3258], ["O", 0.6511, 0.6286, 0.517], ["Si", 0.603, 0.3111, 0.5051], ["O", 0.0048, 0.6959, 0.3112], ["O", 0.3112, 0.5049, 0.0907], ["O", 0.2112, 0.6403, 0.2659], ["O", 0.3114, 0.8844, 0.7748], ["Si", 0.5728, 0.7092, 0.1968]]}, "structure_after_r2scan": {"lattice_angstrom": [[11.943, -0.081, -0.058], [-0.081, 12.174, 0.188], [-0.058, 0.188, 12.055]], "sites_fractional": [["O", 0.6484, 0.1279, 0.982], ["O", 0.0376, 0.4543, 0.5873], ["O", 0.4184, 0.0286, 0.624], ["O", 0.1937, 0.4458, 0.9029], ["Si", 0.0574, 0.3653, 0.1979], ["O", 0.3752, 0.2969, 0.6704], ["O", 0.2781, 0.0378, 0.9089], ["Si", 0.0687, 0.4128, 0.9421], ["Si", 0.9883, 0.2005, 0.9235], ["Si", 0.2544, 0.6627, 0.4039], ["O", 0.9534, 0.0696, 0.1793], ["In", 0.5974, 0.0423, 0.6622], ["Si", 0.3536, 0.0523, 0.3262], ["O", 0.5026, 0.824, 0.2091], ["Si", 0.8616, 0.0821, 0.6062], ["O", 0.9737, 0.861, 0.4328], ["Si", 0.7056, 0.5348, 0.5922], ["Si", 0.6493, 0.7362, 0.434], ["Si", 0.2159, 0.1536, 0.8724], ["Si", 0.0308, 0.7424, 0.4317], ["O", 0.8355, 0.5212, 0.5607], ["O", 0.9902, 0.0448, 0.6371], ["O", 0.0115, 0.3217, 0.8637], ["O", 0.6478, 0.8744, 0.6587], ["Si", 0.326, 0.9293, 0.6489], ["Si", 0.9581, 0.5582, 0.6061], ["O", 0.1617, 0.3124, 0.2687], ["O", 0.55, 0.8229, 0.4559], ["O", 0.418, 0.4206, 0.2597], ["O", 0.5485, 0.2228, 0.1421], ["O", 0.3981, 0.536, 0.8918], ["In", 0.4015, 0.192, 0.5443], ["O", 0.8259, 0.0069, 0.5002], ["O", 0.0833, 0.3663, 0.0678], ["O", 0.6655, 0.7271, 0.0916], ["O", 0.9336, 0.8403, 0.1286], ["Si", 0.6857, 0.6185, 0.8389], ["Si", 0.4851, 0.944, 0.1527], ["O", 0.8584, 0.2126, 0.577], ["O", 0.7861, 0.8686, 0.857], ["O", 0.3652, 0.8244, 0.5813], ["O", 0.01, 0.7244, 0.9112], ["O", 0.822, 0.9393, 0.2897], ["O", 0.5985, 0.0172, 0.1714], ["O", 0.6744, 0.3039, 0.392], ["Si", 0.125, 0.7258, 0.9879], ["O", 0.7596, 0.1741, 0.1784], ["O", 0.4399, 0.1451, 0.374], ["O", 0.493, 0.1538, 0.7897], ["O", 0.5027, 0.3565, 0.8494], ["O", 0.1863, 0.8456, 0.9774], ["O", 0.4534, 0.9294, 0.0247], ["Si", 0.4261, 0.4994, 0.1469], ["Si", 0.8801, 0.9546, 0.1674], ["O", 0.4972, 0.4313, 0.0583], ["O", 0.7046, 0.5733, 0.7183], ["Si", 0.416, 0.8307, 0.456], ["O", 0.6029, 0.9643, 0.8351], ["O", 0.3655, 0.9445, 0.4065], ["O", 0.1161, 0.1652, 0.9598], ["O", 0.0956, 0.6756, 0.1094], ["In", 0.8025, 0.7988, 0.0206], ["Si", 0.8456, 0.9053, 0.4186], ["O", 0.985, 0.5158, 0.941], ["In", 0.7773, 0.0443, 0.8921], ["O", 0.5851, 0.1956, 0.5733], ["O", 0.3821, 0.0127, 0.2045], ["O", 0.2171, 0.6509, 0.9308], ["O", 0.2707, 0.5564, 0.485], ["O", 0.9068, 0.2208, 0.0268], ["O", 0.4835, 0.3459, 0.4657], ["O", 0.1073, 0.9436, 0.8024], ["O", 0.0392, 0.4918, 0.2304], ["O", 0.1659, 0.7522, 0.4445], ["Si", 0.8922, 0.1872, 0.1565], ["Si", 0.087, 0.6175, 0.2314], ["Si", 0.1761, 0.2208, 0.371], ["Si", 0.6438, 0.1345, 0.118], ["O", 0.1623, 0.1438, 0.7466], ["O", 0.4882, 0.6141, 0.1712], ["In", 0.5341, 0.2804, 0.2933], ["Si", 0.1088, 0.0295, 0.696], ["O", 0.2674, 0.2785, 0.4542], ["In", 0.3429, 0.4303, 0.418], ["O", 0.3158, 0.2432, 0.8775], ["Si", 0.9423, 0.6178, 0.8648], ["O", 0.0618, 0.2041, 0.4374], ["O", 0.9482, 0.2878, 0.2247], ["O", 0.7925, 0.975, 0.0616], ["In", 0.4899, 0.0546, 0.925], ["Si", 0.4214, 0.267, 0.7912], ["O", 0.7685, 0.0647, 0.7039], ["Si", 0.2791, 0.5365, 0.9537], ["O", 0.6204, 0.7332, 0.8336], ["O", 0.2047, 0.9828, 0.6134], ["O", 0.6214, 0.5277, 0.9122], ["O", 0.6396, 0.6908, 0.3097], ["O", 0.9553, 0.5938, 0.7359], ["O", 0.6523, 0.4126, 0.5876], ["O", 0.3722, 0.7262, 0.388], ["Si", 0.5056, 0.4607, 0.9268], ["O", 0.8109, 0.6415, 0.897], ["O", 0.9284, 0.1118, 0.8502], ["O", 0.7664, 0.8005, 0.4519], ["Si", 0.6647, 0.8539, 0.7889], ["Si", 0.2233, 0.9197, 0.8707], ["In", 0.9876, 0.3075, 0.5388], ["O", 0.9919, 0.6678, 0.537], ["O", 0.2291, 0.1062, 0.3307], ["O", 0.6433, 0.6263, 0.5151], ["Si", 0.6132, 0.3136, 0.5092], ["O", 0.0068, 0.6817, 0.3148], ["O", 0.3035, 0.5172, 0.0868], ["O", 0.213, 0.6169, 0.2841], ["O", 0.3157, 0.884, 0.7792], ["Si", 0.5778, 0.715, 0.1908]]}, "run_times": ["r²SCAN and HSE06 on the channel's crystal in our DFT code (8 atoms): 118 s on 16 vCPUs (AMD EPYC).", "melt, quench and vibrations of the glass with PET-MAD, 6 runs (116 atoms): 4,463 to 4,695 s each on 4 vCPUs (AMD EPYC).", "r²SCAN relaxation of the glass in our DFT code, 6 runs (116 atoms): 132 to 743 s each on 16 vCPUs (AMD EPYC, Intel Xeon).", "levels of the glass in our DFT code, once with HSE06 and twice with dielectric-dependent PBE0, 6 runs (116 atoms): 223 to 407 s each on 16 vCPUs (AMD EPYC).", "melt and quench of the insulator on the channel with PET-MAD, 10 runs (274 atoms): 714 to 2,094 s each on 16 vCPUs (AMD EPYC, Intel Xeon).", "r²SCAN relaxation of the stack in our DFT code, 10 runs (274 atoms): 287 to 1,217 s each on 16 vCPUs (AMD EPYC, Intel Xeon)."]}